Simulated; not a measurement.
{"formula": "Rb3MnH5", "space_group": "I4/mcm", "property": "surface energy and band edges", "of": {"face": "(1 1 0)", "termination": "half a plane of Rb2H2, with Rb at 0.77 Å beneath it as cut"}, "method": {"name": "r²SCAN on a slab, with HSE06 for the band edges that are marked so", "program": "dft", "known_error": "Magnets with a gap are untested, and on ten faces of other crystals ionisation energies were on average 0.8 eV too low in r²SCAN and 0.4 eV off in HSE06, and up to 1.7 and 1.1 too low."}, "notes": ["The slab was started in the crystal's magnetic order, and no other was tried at the face.", "The moments are sizes, for each element's outermost atoms, however deep those lie. Each is within a sphere whose radius is about 0.4 of its atom's shortest bond, so a change in that bond at the face changes the value by that alone.", "The cut leaves half of one plane on each side, and a face that ends in a whole plane can have very different values.", "The cut breaks 26.7 Rb–H (2.90 to 3.31 Å) bonds per nm², for the two new faces together.", "The slab's atoms weren't shaken in DFT, so any distortion that orders the orbitals at the face may have been missed. In our tests with a U on six faces whose ions have a choice of orbitals, shaking lowered two surface energies, by 12 and 23%.", "The slab is bare and stoichiometric. A learned potential (PET-OMat) chose its cut and starting positions, from which r²SCAN relaxed it, with its middle held. A reconstruction may have been missed.", "The remaining notes are on the crystal's structure and ground state.", "r²SCAN can choose the wrong magnetic order, or give one to a crystal that really has none."], "caution": "Some of these results are doubtful; see the notes after them.", "values": {"surface_energy_J_per_m2": 0.34, "ionisation_energy_eV": 3.81, "electron_affinity_eV": 0.99, "ionisation_energy_hse06_eV": 4.27, "electron_affinity_hse06_eV": 0.43, "gap_at_face_eV": 2.82, "tensile_surface_stress_averaged_over_directions_N_per_m": -0.1, "outer_atoms_move_out_from_slab_middle_A": {"Rb": -0.29, "H": 0.06}, "moment_within_spheres_of_topmost_atoms_μB": {"Mn": 3.41}, "their_moment_within_spheres_in_the_crystal_μB": {"Mn": 3.42}}, "structure": {"cell": {"a": 7.91, "c": 12.045}, "sites": [["Rb", "4a", 0, 0, 0.25], ["Rb", "8h", 0.1814, 0.6814, 0], ["Mn", "4b", 0, 0.5, 0.25], ["H", "4c", 0, 0, 0], ["H", "16l", 0.125, 0.625, 0.3393]], "relaxed_in": "r²SCAN", "starting_structure": "a calculated one from the Materials Project", "slab": {"atoms": 54, "thickness_A": 16.8, "surface_cell": {"a": 8.22, "b": 8.22, "gamma": 94.2}}}, "ground_state": {"method": "r²SCAN", "program": "dft", "energy_above_hull_meV_per_atom": 0, "magnetic_order": "antiferromagnetic"}, "notes_on_the_results": {"notes": ["Another cut of this face gives 0.28 J/m², as the mean of its two sides.", "Another cut of this face, which the learned potential puts about as low or lower, wasn't calculated to the end or failed a check.", "The remaining notes are on the crystal's structure and ground state.", "Without a U, the gap in r²SCAN of a compound with moments on an open d shell can be several times too narrow."]}, "run_times": {"this_property": ["The learned potential PET-OMat, first guess at the structure, which DFT may not use (18 atoms): 9 s on 4 vCPUs (AMD EPYC).", "The learned potential PET-OMat, screening and relaxations of candidate slabs, 3 runs (at most 96 atoms): from 88 s (1 face) to 7.7 min (12 faces) on 16 vCPUs (AMD EPYC), summing to 12 min.", "r²SCAN relaxation in a fixed cell, 10 runs (spin-polarised, cell with vacuum): from 28 s (36 atoms, 4 k-points, 4 steps) to 2.8 min (108 atoms, 4 k-points, 4 steps) on 16 vCPUs, summing to 12 min.", "r²SCAN single point, 25 runs (spin-polarised): from 18 s (54 atoms, 2 k-points, cell with vacuum) to 19 min (108 atoms, 28 k-points, cell with vacuum) on 16 vCPUs, summing to 57 min.", "r²SCAN single point, 2 runs (18 atoms, spin-polarised): 26 s (36 k-points) and 31 s (45 k-points) on 4 vCPUs (Intel Xeon).", "r²SCAN single point with band energies, 5 runs (spin-polarised, cell with vacuum): from 61 s (54 atoms, 9 k-points, bands at 13 k-points) to 8.6 min (108 atoms, 6 k-points, bands at 17 k-points) on 16 vCPUs, summing to 18 min.", "r²SCAN single point with band energies (18 atoms, 3×3×3 k-mesh, bands at 1 k-point, spin-polarised): 15 s on 4 vCPUs (Intel Xeon).", "HSE06 single point, 6 runs (spin-polarised): from 26 s (18 atoms, 3×3×3 k-mesh) to 3.5 min (72 atoms, 2 k-points, cell with vacuum) on 16 vCPUs (Intel Xeon), summing to 9.8 min.", "Together these used 29 vCPU-hours.", "These runs were for 7 cuts of its faces together."]}}